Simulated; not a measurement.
{"formula": "CrCoRh", "space_group": "Cmcm", "property": "altermagnetism and spin splitting", "method": {"name": "r²SCAN", "program": "dft", "known_error": "Its classing of a given order agreed with a second analysis for all 137 antiferromagnets in our tests, so it is as sure as the calculated order and structure."}, "notes": ["The remaining notes are on the crystal's structure and ground state.", "r²SCAN puts the magnetic metals Cr, Fe and Co too low in energy beside many of their compounds, so one that has been made can seem unstable, most of all where that element is among its competing phases.", "r²SCAN can give a metal moments that are too large, or that the real one lacks, and can choose the wrong order.", "r²SCAN's large moments on Cr made several metals' volumes over 5% too large in our tests."], "caution": "The crystal's structure or ground state is in some doubt; see the notes after the results.", "structure": {"cell": {"a": 2.69, "b": 13.497, "c": 4.209}, "sites": [["Cr", "4c", 0, 0.0586, 0.25], ["Co", "4c", 0, 0.7266, 0.25], ["Rh", "4c", 0, 0.3881, 0.25]], "relaxed_in": "r²SCAN", "starting_structure": "a calculated one from the Alexandria database"}, "values": {"is_altermagnet": false, "largest_spin_moment_within_a_sphere_μB": 2.58}, "ground_state": {"method": "r²SCAN", "program": "dft", "energy_above_hull_meV_per_atom": 163, "magnetic_order": "antiferromagnetic"}, "notes_on_the_results": {"notes": ["In the calculated order, spins are opposed in half of the Co–Co pairs at 2.58 Å and in all of the Cr–Cr pairs at 2.63 Å. The real crystal's pattern can be another.", "It isn't an altermagnet, since a translation takes one spin's atoms to the other's, which makes the two spins' bands the same at every k-point. None of the orders that were searched is one.", "The remaining notes are on the crystal's structure and ground state.", "In its magnetic order, a distortion shifts atoms by up to 0.04 Å, which is averaged out in the structure that is given."]}}